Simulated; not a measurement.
{"material": "amorphous Ga₀.₈Si₀.₂O₁.₃₇N₀.₁₅ on GaN", "family": "amorphous insulators on GaN and silicon carbide", "design": {"channel": "GaN", "host": "Ga", "guest": "Si", "share": 0.2, "nitrogen": 0.1}, "what": "one periodic stack of amorphous Ga₀.₈Si₀.₂O₁.₃₇N₀.₁₅ and GaN(0001), with two interfaces", "formula": "Ga160H18N128O77Si10", "method": "Quenched from the melt with the learned potential PET-MAD, and partly relaxed in r²SCAN with the channel's inner planes held. The barriers use this stack's line-up, HSE06 edges for the channel, and dielectric-dependent PBE0 edges for the vibrating glass. The channel is two mirrored halves, whose backs are capped with hydrogen and face each other across a gap.", "check_against_measurements": {"summary": "Barriers for holes were compared with 18 photoemission values from three groups, mostly of simple oxides on GaN. A change of insulator within one group's values was 0.63 eV off, against 1.03 eV for predicting no change, but among the metal oxides alone it was hardly better than predicting no change. Barriers for electrons failed the same check (1.6 eV off, no better than no change), and oxynitrides, the interface's own dipole and the other properties are unchecked.", "properties": {"barrier for holes": {"bar": "missed, with an error in a change of 0.63 eV, where 0.5 was allowed and predicting no change gives 1.03", "least_change_taken_as_resolved": "0.65 eV"}}, "failed": {"barrier for electrons": "an error in a change of 1.63 eV, against a bar of 0.50 and 1.60 for predicting no change"}}, "known_limit": "Against 12 measured cases on GaN and SiC, ten of this method's conduction edges were within about 0.8 eV, as often high as low. MgO's was about 3 eV too low, and that of an oxide of Al and Ti 1.5 eV too high. So a change in the barrier for electrons between insulators was no better than predicting none.", "caveats": ["By our own rule, a cell is partly crystallised if its cations' strongest Bragg peak is over half a perfect crystal's. Glassy ones have 0.15 to 0.4 of it, and some lie between.", "The hybrid's gaps of these glasses can miss those of real films by about 2 eV either way. Silica's is 9.9 eV against a measured 8.9 (Afanas'ev and Stesmans, 2000), and MgO's barriers on GaN are 2.3 eV for holes and 0.1 for electrons, against a measured 1.2 and 2.8 (Supardan and colleagues, 2019)."], "against_photoemission": "This very pair wasn't compared. In the check's Ga₂O₃ on GaN, the insulator's conduction edge over the channel's valence edge is 0.38 eV below one group's measured value, and the barrier for holes is within 0.1 eV of one group's measured value. Nitrogen moves the valence edge, and this design may miss by another amount.", "quench_ps": 13.8, "partly_crystallised": false, "strongest_bragg_peak_of_the_cations": 0.266, "barriers_ev": {"electrons": 1.213, "holes": 0.739}, "r2scan_gap_at_one_k_point_ev": 1.1, "largest_force_left_ev_angstrom": 0.232, "structure_from_learned_potential": {"lattice_angstrom": [[9.567, 5.524, 0.0], [-9.567, 5.524, 0.0], [0.0, 0.0, 47.721]], "sites_fractional": [["Ga", 0.9963, 0.5072, 0.5887], ["Ga", 0.1722, 0.8409, 0.5888], ["Ga", 0.9975, 0.0043, 0.588], ["Ga", 0.1649, 0.3342, 0.5885], ["Ga", 0.3281, 0.6616, 0.5872], ["Ga", 0.3342, 0.1731, 0.5877], ["Ga", 0.4995, 0.5006, 0.5861], ["Ga", 0.6664, 0.8372, 0.5876], ["Ga", 0.4918, 0.9975, 0.5825], ["Ga", 0.6663, 0.3343, 0.5917], ["Ga", 0.8286, 0.6711, 0.5864], ["Ga", 0.8323, 0.1669, 0.5878], ["N", 0.1648, 0.6691, 0.5744], ["N", 0.3326, 0.0079, 0.5728], ["N", 0.1664, 0.169, 0.5743], ["N", 0.3313, 0.4985, 0.5737], ["N", 0.4951, 0.8318, 0.5749], ["N", 0.5038, 0.335, 0.5749], ["N", 0.6622, 0.6702, 0.5732], ["N", 0.831, 0.002, 0.5735], ["N", 0.6626, 0.167, 0.5756], ["N", 0.8275, 0.4999, 0.575], ["N", 0.0017, 0.8372, 0.5756], ["N", 0.9981, 0.3383, 0.5759], ["Ga", 0.166, 0.6668, 0.5338], ["Ga", 0.3319, 0.0009, 0.5324], ["Ga", 0.1667, 0.167, 0.5337], ["Ga", 0.3328, 0.4993, 0.5332], ["Ga", 0.4996, 0.8319, 0.5331], ["Ga", 0.5012, 0.3332, 0.5339], ["Ga", 0.666, 0.6671, 0.5329], ["Ga", 0.8333, 0.0002, 0.5333], ["Ga", 0.6674, 0.1686, 0.5336], ["Ga", 0.8323, 0.4994, 0.534], ["Ga", 0.0008, 0.8342, 0.5341], ["Ga", 0.0004, 0.3347, 0.5342], ["N", 0.0, 0.5, 0.5201], ["N", 0.1667, 0.8333, 0.5201], ["N", 0.0, 0.0, 0.5201], ["N", 0.1667, 0.3333, 0.5201], ["N", 0.3333, 0.6667, 0.5201], ["N", 0.3333, 0.1667, 0.5201], ["N", 0.5, 0.5, 0.5201], ["N", 0.6667, 0.8333, 0.5201], ["N", 0.5, 0.0, 0.5201], ["N", 0.6667, 0.3333, 0.5201], ["N", 0.8333, 0.6667, 0.5201], ["N", 0.8333, 0.1667, 0.5201], ["Ga", 0.0, 0.5, 0.4791], ["Ga", 0.1667, 0.8333, 0.4791], ["Ga", 0.0, 0.0, 0.4791], ["Ga", 0.1667, 0.3333, 0.4791], ["Ga", 0.3333, 0.6667, 0.4791], ["Ga", 0.3333, 0.1667, 0.4791], ["Ga", 0.5, 0.5, 0.4791], ["Ga", 0.6667, 0.8333, 0.4791], ["Ga", 0.5, 0.0, 0.4791], ["Ga", 0.6667, 0.3333, 0.4791], ["Ga", 0.8333, 0.6667, 0.4791], ["Ga", 0.8333, 0.1667, 0.4791], ["N", 0.1667, 0.6667, 0.4657], ["N", 0.3333, 1.0, 0.4657], ["N", 0.1667, 0.1667, 0.4657], ["N", 0.3333, 0.5, 0.4657], ["N", 0.5, 0.8333, 0.4657], ["N", 0.5, 0.3333, 0.4657], ["N", 0.6667, 0.6667, 0.4657], ["N", 0.8333, 1.0, 0.4657], ["N", 0.6667, 0.1667, 0.4657], ["N", 0.8333, 0.5, 0.4657], ["N", 0.0, 0.8333, 0.4657], ["N", 1.0, 0.3333, 0.4657], ["Ga", 0.1667, 0.6667, 0.4247], ["Ga", 0.3333, 1.0, 0.4247], ["Ga", 0.1667, 0.1667, 0.4247], ["Ga", 0.3333, 0.5, 0.4247], ["Ga", 0.5, 0.8333, 0.4247], ["Ga", 0.5, 0.3333, 0.4247], ["Ga", 0.6667, 0.6667, 0.4247], ["Ga", 0.8333, 1.0, 0.4247], ["Ga", 0.6667, 0.1667, 0.4247], ["Ga", 0.8333, 0.5, 0.4247], ["Ga", 0.0, 0.8333, 0.4247], ["Ga", 1.0, 0.3333, 0.4247], ["N", 0.0, 0.5, 0.4113], ["N", 0.1667, 0.8333, 0.4113], ["N", 0.0, 0.0, 0.4113], ["N", 0.1667, 0.3333, 0.4113], ["N", 0.3333, 0.6667, 0.4113], ["N", 0.3333, 0.1667, 0.4113], ["N", 0.5, 0.5, 0.4113], ["N", 0.6667, 0.8333, 0.4113], ["N", 0.5, 0.0, 0.4113], ["N", 0.6667, 0.3333, 0.4113], ["N", 0.8333, 0.6667, 0.4113], ["N", 0.8333, 0.1667, 0.4113], ["Ga", 0.0, 0.5, 0.3703], ["Ga", 0.1667, 0.8333, 0.3703], ["Ga", 0.0, 0.0, 0.3703], ["Ga", 0.1667, 0.3333, 0.3703], ["Ga", 0.3333, 0.6667, 0.3703], ["Ga", 0.3333, 0.1667, 0.3703], ["Ga", 0.5, 0.5, 0.3703], ["Ga", 0.6667, 0.8333, 0.3703], ["Ga", 0.5, 0.0, 0.3703], ["Ga", 0.6667, 0.3333, 0.3703], ["Ga", 0.8333, 0.6667, 0.3703], ["Ga", 0.8333, 0.1667, 0.3703], ["N", 0.1667, 0.6667, 0.3568], ["N", 0.3333, 1.0, 0.3568], ["N", 0.1667, 0.1667, 0.3568], ["N", 0.3333, 0.5, 0.3568], ["N", 0.5, 0.8333, 0.3568], ["N", 0.5, 0.3333, 0.3568], ["N", 0.6667, 0.6667, 0.3568], ["N", 0.8333, 1.0, 0.3568], ["N", 0.6667, 0.1667, 0.3568], ["N", 0.8333, 0.5, 0.3568], ["N", 0.0, 0.8333, 0.3568], ["N", 1.0, 0.3333, 0.3568], ["H", 0.3333, 1.0, 0.3355], ["H", 0.1667, 0.1667, 0.3355], ["H", 0.3333, 0.5, 0.3355], ["H", 0.5, 0.8333, 0.3355], ["H", 0.6667, 0.6667, 0.3355], ["H", 0.6667, 0.1667, 0.3355], ["H", 0.8333, 0.5, 0.3355], ["H", 0.0, 0.8333, 0.3355], ["H", 1.0, 0.3333, 0.3355], ["Ga", 0.9979, 0.501, 0.9976], ["Ga", 0.1673, 0.8328, 0.0024], ["Ga", 0.0004, 0.9959, 0.0021], ["Ga", 0.1739, 0.3308, 0.9981], ["Ga", 0.3347, 0.67, 0.9998], ["Ga", 0.3314, 0.161, 0.0012], ["Ga", 0.5046, 0.4974, 0.0007], ["Ga", 0.6678, 0.8325, 0.0001], ["Ga", 0.5033, 0.9996, 0.0002], ["Ga", 0.6655, 0.3287, 0.0009], ["Ga", 0.8354, 0.6685, 0.9997], ["Ga", 0.8362, 0.1656, 0.0011], ["N", 0.1646, 0.6624, 0.0131], ["N", 0.3375, 0.9978, 0.0139], ["N", 0.1657, 0.1643, 0.0142], ["N", 0.3368, 0.502, 0.012], ["N", 0.5021, 0.8334, 0.0135], ["N", 0.4986, 0.326, 0.0143], ["N", 0.6685, 0.6681, 0.0136], ["N", 0.8342, 0.9987, 0.0138], ["N", 0.669, 0.1648, 0.0142], ["N", 0.8318, 0.4968, 0.013], ["N", 0.0011, 0.8318, 0.015], ["N", 0.0058, 0.3359, 0.0108], ["Ga", 0.1661, 0.6654, 0.0543], ["Ga", 0.3344, 0.0001, 0.0547], ["Ga", 0.1666, 0.1668, 0.0547], ["Ga", 0.3339, 0.5003, 0.0537], ["Ga", 0.5004, 0.8334, 0.0544], ["Ga", 0.5, 0.3322, 0.0548], ["Ga", 0.6673, 0.6672, 0.0544], ["Ga", 0.8332, 0.9995, 0.0547], ["Ga", 0.6667, 0.1664, 0.0548], ["Ga", 0.8336, 0.4998, 0.054], ["Ga", 0.9997, 0.8328, 0.0552], ["Ga", 0.0016, 0.3346, 0.0534], ["N", 0.0, 0.5, 0.0678], ["N", 0.1667, 0.8333, 0.0678], ["N", 0.0, 0.0, 0.0678], ["N", 0.1667, 0.3333, 0.0678], ["N", 0.3333, 0.6667, 0.0678], ["N", 0.3333, 0.1667, 0.0678], ["N", 0.5, 0.5, 0.0678], ["N", 0.6667, 0.8333, 0.0678], ["N", 0.5, 0.0, 0.0678], ["N", 0.6667, 0.3333, 0.0678], ["N", 0.8333, 0.6667, 0.0678], ["N", 0.8333, 0.1667, 0.0678], ["Ga", 0.0, 0.5, 0.1088], ["Ga", 0.1667, 0.8333, 0.1088], ["Ga", 0.0, 0.0, 0.1088], ["Ga", 0.1667, 0.3333, 0.1088], ["Ga", 0.3333, 0.6667, 0.1088], ["Ga", 0.3333, 0.1667, 0.1088], ["Ga", 0.5, 0.5, 0.1088], ["Ga", 0.6667, 0.8333, 0.1088], ["Ga", 0.5, 0.0, 0.1088], ["Ga", 0.6667, 0.3333, 0.1088], ["Ga", 0.8333, 0.6667, 0.1088], ["Ga", 0.8333, 0.1667, 0.1088], ["N", 0.1667, 0.6667, 0.1223], ["N", 0.3333, 1.0, 0.1223], ["N", 0.1667, 0.1667, 0.1223], ["N", 0.3333, 0.5, 0.1223], ["N", 0.5, 0.8333, 0.1223], ["N", 0.5, 0.3333, 0.1223], ["N", 0.6667, 0.6667, 0.1223], ["N", 0.8333, 1.0, 0.1223], ["N", 0.6667, 0.1667, 0.1223], ["N", 0.8333, 0.5, 0.1223], ["N", 0.0, 0.8333, 0.1223], ["N", 1.0, 0.3333, 0.1223], ["Ga", 0.1667, 0.6667, 0.1633], ["Ga", 0.3333, 1.0, 0.1633], ["Ga", 0.1667, 0.1667, 0.1633], ["Ga", 0.3333, 0.5, 0.1633], ["Ga", 0.5, 0.8333, 0.1633], ["Ga", 0.5, 0.3333, 0.1633], ["Ga", 0.6667, 0.6667, 0.1633], ["Ga", 0.8333, 1.0, 0.1633], ["Ga", 0.6667, 0.1667, 0.1633], ["Ga", 0.8333, 0.5, 0.1633], ["Ga", 0.0, 0.8333, 0.1633], ["Ga", 1.0, 0.3333, 0.1633], ["N", 0.0, 0.5, 0.1767], ["N", 0.1667, 0.8333, 0.1767], ["N", 0.0, 0.0, 0.1767], ["N", 0.1667, 0.3333, 0.1767], ["N", 0.3333, 0.6667, 0.1767], ["N", 0.3333, 0.1667, 0.1767], ["N", 0.5, 0.5, 0.1767], ["N", 0.6667, 0.8333, 0.1767], ["N", 0.5, 0.0, 0.1767], ["N", 0.6667, 0.3333, 0.1767], ["N", 0.8333, 0.6667, 0.1767], ["N", 0.8333, 0.1667, 0.1767], ["Ga", 0.0, 0.5, 0.2177], ["Ga", 0.1667, 0.8333, 0.2177], ["Ga", 0.0, 0.0, 0.2177], ["Ga", 0.1667, 0.3333, 0.2177], ["Ga", 0.3333, 0.6667, 0.2177], ["Ga", 0.3333, 0.1667, 0.2177], ["Ga", 0.5, 0.5, 0.2177], ["Ga", 0.6667, 0.8333, 0.2177], ["Ga", 0.5, 0.0, 0.2177], ["Ga", 0.6667, 0.3333, 0.2177], ["Ga", 0.8333, 0.6667, 0.2177], ["Ga", 0.8333, 0.1667, 0.2177], ["N", 0.1667, 0.6667, 0.2311], ["N", 0.3333, 1.0, 0.2311], ["N", 0.1667, 0.1667, 0.2311], ["N", 0.3333, 0.5, 0.2311], ["N", 0.5, 0.8333, 0.2311], ["N", 0.5, 0.3333, 0.2311], ["N", 0.6667, 0.6667, 0.2311], ["N", 0.8333, 1.0, 0.2311], ["N", 0.6667, 0.1667, 0.2311], ["N", 0.8333, 0.5, 0.2311], ["N", 0.0, 0.8333, 0.2311], ["N", 1.0, 0.3333, 0.2311], ["H", 0.3333, 1.0, 0.2525], ["H", 0.1667, 0.1667, 0.2525], ["H", 0.3333, 0.5, 0.2525], ["H", 0.5, 0.8333, 0.2525], ["H", 0.6667, 0.6667, 0.2525], ["H", 0.6667, 0.1667, 0.2525], ["H", 0.8333, 0.5, 0.2525], ["H", 0.0, 0.8333, 0.2525], ["H", 1.0, 0.3333, 0.2525], ["N", 0.6718, 0.44, 0.7287], ["O", 0.1684, 0.4322, 0.7037], ["O", 0.0852, 0.4918, 0.7796], ["O", 0.6841, 0.4888, 0.9197], ["Ga", 0.2738, 0.4164, 0.8469], ["Ga", 0.8108, 0.5065, 0.9464], ["Ga", 0.5033, 0.8286, 0.9425], ["O", 0.125, 0.3923, 0.8274], ["Si", 0.7974, 0.4274, 0.7461], ["Ga", 0.4986, 0.3346, 0.6505], ["Ga", 0.7413, 0.8761, 0.8443], ["O", 0.4931, 0.492, 0.625], ["Ga", 0.2904, 0.0083, 0.6494], ["Ga", 0.4272, 0.2836, 0.8098], ["Ga", 0.9867, 0.5451, 0.6895], ["N", 0.5201, 0.8411, 0.9028], ["O", 0.7168, 0.8169, 0.8085], ["Ga", 0.6993, 0.0183, 0.8923], ["N", 0.706, 0.7352, 0.8696], ["O", 0.4835, 0.6356, 0.6677], ["Ga", 0.7764, 0.6183, 0.8634], ["O", 0.7942, 0.668, 0.6243], ["O", 0.6703, 0.8434, 0.6259], ["Ga", 0.1806, 0.6831, 0.6392], ["Ga", 0.6234, 0.9942, 0.7069], ["Ga", 0.8542, 0.1533, 0.7599], ["Si", 0.7233, 0.6848, 0.7949], ["O", 0.7768, 0.6125, 0.8181], ["O", 0.5514, 0.4688, 0.9662], ["O", 0.483, 0.805, 0.7093], ["Si", 0.4064, 0.066, 0.7017], ["O", 0.5938, 0.2755, 0.8093], ["O", 0.9976, 0.9913, 0.8261], ["Ga", 0.8258, 0.882, 0.7389], ["O", 0.9946, 0.528, 0.9575], ["O", 0.3347, 0.9163, 0.6847], ["Si", 0.6865, 0.1603, 0.9478], ["O", 0.4103, 0.4108, 0.8284], ["O", 0.9391, 0.4885, 0.7263], ["O", 0.1318, 0.9669, 0.8691], ["Ga", 0.9726, 0.8593, 0.6799], ["Ga", 0.3398, 0.7443, 0.8839], ["O", 0.8501, 0.5296, 0.7727], ["O", 0.429, 0.008, 0.7796], ["Ga", 0.9768, 0.9474, 0.7894], ["Ga", 0.5215, 0.6632, 0.7056], ["O", 0.2439, 0.8126, 0.8674], ["Ga", 0.2389, 0.4836, 0.9058], ["O", 0.1384, 0.0085, 0.6664], ["O", 0.3374, 0.7176, 0.962], ["O", 0.1036, 0.8147, 0.9142], ["O", 0.6365, 0.5131, 0.6684], ["O", 0.6853, 0.1511, 0.9148], ["Ga", 0.5453, 0.6803, 0.889], ["O", 0.2715, 0.1004, 0.8206], ["O", 0.931, 0.4624, 0.8197], ["O", 0.0006, 0.9227, 0.7191], ["O", 0.8068, 0.8486, 0.6687], ["O", 0.6998, 0.0637, 0.6721], ["Ga", 0.1352, 0.1702, 0.6491], ["Ga", 0.0123, 0.615, 0.7924], ["Ga", 0.5384, 0.4511, 0.7512], ["O", 0.9888, 0.0375, 0.6252], ["Si", 0.269, 0.2321, 0.9429], ["O", 0.7417, 0.9989, 0.7339], ["O", 0.3437, 0.1771, 0.6269], ["O", 0.2957, 0.6171, 0.6253], ["O", 0.706, 0.3095, 0.9615], ["O", 0.2119, 0.6326, 0.9131], ["O", 0.9726, 0.2816, 0.7346], ["O", 0.1141, 0.7925, 0.8021], ["O", 0.1833, 0.3338, 0.6271], ["O", 0.8502, 0.7779, 0.7712], ["Ga", 0.1039, 0.4818, 0.74], ["O", 0.542, 0.0204, 0.9607], ["N", 0.862, 0.0183, 0.9065], ["Ga", 0.2805, 0.3521, 0.7066], ["O", 0.1454, 0.0037, 0.7678], ["O", 0.8527, 0.6707, 0.9623], ["N", 0.3501, 0.57, 0.8738], ["O", 0.1581, 0.2041, 0.8612], ["O", 0.0936, 0.3199, 0.9091], ["Ga", 0.2959, 0.7538, 0.7042], ["Si", 0.1493, 0.0477, 0.7344], ["Ga", 0.7503, 0.2321, 0.6521], ["O", 0.8994, 0.2246, 0.7955], ["Ga", 0.2583, 0.9568, 0.7911], ["O", 0.7019, 0.7195, 0.7179], ["O", 0.1556, 0.1073, 0.9217], ["O", 0.7313, 0.2618, 0.7568], ["Ga", 0.7373, 0.5788, 0.7021], ["N", 0.9079, 0.6556, 0.6798], ["O", 0.4334, 0.4921, 0.7249], ["Ga", 0.3412, 0.4913, 0.6444], ["O", 0.5053, 0.5953, 0.9238], ["O", 0.5842, 0.5795, 0.7784], ["O", 0.1764, 0.2004, 0.7277], ["Si", 0.0082, 0.3772, 0.8064], ["O", 0.2982, 0.13, 0.9632], ["O", 0.4421, 0.2779, 0.7695], ["Ga", 0.8219, 0.0061, 0.6479], ["O", 0.4392, 0.1661, 0.6741], ["Ga", 0.1536, 0.6911, 0.9432], ["Ga", 0.5545, 0.1871, 0.7729], ["Si", 0.1441, 0.0681, 0.8437], ["O", 0.8168, 0.1548, 0.626], ["O", 0.818, 0.1439, 0.9617], ["O", 0.1693, 0.8411, 0.9639], ["Si", 0.5419, 0.475, 0.9327], ["O", 0.4, 0.3303, 0.9229], ["O", 0.9636, 0.6896, 0.868], ["O", 0.8969, 0.3578, 0.6764], ["O", 0.9925, 0.5569, 0.6269], ["O", 0.1685, 0.6386, 0.6766], ["Ga", 0.8181, 0.5399, 0.6443], ["O", 0.9325, 0.0372, 0.7633], ["O", 0.6667, 0.8514, 0.9606], ["Si", 0.1065, 0.8143, 0.8789], ["O", 0.9864, 0.1462, 0.6729], ["N", 0.249, 0.8619, 0.6249], ["O", 0.2864, 0.0465, 0.7231], ["Ga", 0.6562, 0.6884, 0.6468], ["O", 0.3172, 0.3314, 0.6693], ["O", 0.7133, 0.0149, 0.8545], ["O", 0.9777, 0.969, 0.9632], ["O", 0.5411, 0.0931, 0.7188], ["O", 0.7024, 0.4326, 0.8613], ["O", 0.2165, 0.321, 0.9611], ["Ga", 0.9879, 0.2752, 0.6962], ["Ga", 0.8402, 0.9881, 0.9441], ["Ga", 0.0447, 0.1487, 0.8959], ["O", 0.2128, 0.6715, 0.736], ["Ga", 0.106, 0.938, 0.9416], ["Ga", 0.7459, 0.4229, 0.8259], ["N", 0.678, 0.342, 0.6335]]}, "structure_after_r2scan": {"lattice_angstrom": [[9.567, 5.524, 0.0], [-9.567, 5.524, 0.0], [0.0, 0.0, 47.721]], "sites_fractional": [["Ga", 0.9951, 0.5053, 0.5883], ["Ga", 0.1715, 0.8388, 0.5887], ["Ga", 0.9962, 0.0027, 0.5885], ["Ga", 0.1638, 0.332, 0.5886], ["Ga", 0.328, 0.6595, 0.5871], ["Ga", 0.3336, 0.1711, 0.588], ["Ga", 0.4984, 0.4982, 0.5866], ["Ga", 0.6655, 0.8346, 0.588], ["Ga", 0.4911, 0.9959, 0.5832], ["Ga", 0.6662, 0.3324, 0.5918], ["Ga", 0.8277, 0.6683, 0.5873], ["Ga", 0.8307, 0.164, 0.5882], ["N", 0.1648, 0.6674, 0.5741], ["N", 0.3321, 0.0062, 0.5729], ["N", 0.1655, 0.1668, 0.5745], ["N", 0.3307, 0.4959, 0.5736], ["N", 0.4949, 0.8304, 0.5749], ["N", 0.5033, 0.3333, 0.575], ["N", 0.6618, 0.6678, 0.5736], ["N", 0.8298, 0.9998, 0.5737], ["N", 0.6621, 0.1653, 0.5756], ["N", 0.8265, 0.4984, 0.5748], ["N", 1.0, 0.8352, 0.5758], ["N", 0.9967, 0.3358, 0.576], ["Ga", 0.1661, 0.6667, 0.5337], ["Ga", 0.3321, 0.001, 0.5326], ["Ga", 0.1665, 0.1668, 0.5339], ["Ga", 0.3328, 0.4989, 0.5333], ["Ga", 0.4996, 0.8319, 0.5333], ["Ga", 0.5012, 0.3331, 0.5341], ["Ga", 0.666, 0.6668, 0.5333], ["Ga", 0.8332, 1.0, 0.5335], ["Ga", 0.6671, 0.1682, 0.5338], ["Ga", 0.832, 0.4993, 0.5341], ["Ga", 0.0002, 0.8339, 0.5343], ["Ga", 0.0002, 0.3342, 0.5344], ["N", 0.0, 0.5, 0.5201], ["N", 0.1667, 0.8333, 0.5201], ["N", 0.0, 0.0, 0.5201], ["N", 0.1667, 0.3333, 0.5201], ["N", 0.3333, 0.6667, 0.5201], ["N", 0.3333, 0.1667, 0.5201], ["N", 0.5, 0.5, 0.5201], ["N", 0.6667, 0.8333, 0.5201], ["N", 0.5, 0.0, 0.5201], ["N", 0.6667, 0.3333, 0.5201], ["N", 0.8333, 0.6667, 0.5201], ["N", 0.8333, 0.1667, 0.5201], ["Ga", 0.0, 0.5, 0.4791], ["Ga", 0.1667, 0.8333, 0.4791], ["Ga", 0.0, 0.0, 0.4791], ["Ga", 0.1667, 0.3333, 0.4791], ["Ga", 0.3333, 0.6667, 0.4791], ["Ga", 0.3333, 0.1667, 0.4791], ["Ga", 0.5, 0.5, 0.4791], ["Ga", 0.6667, 0.8333, 0.4791], ["Ga", 0.5, 0.0, 0.4791], ["Ga", 0.6667, 0.3333, 0.4791], ["Ga", 0.8333, 0.6667, 0.4791], ["Ga", 0.8333, 0.1667, 0.4791], ["N", 0.1667, 0.6667, 0.4657], ["N", 0.3333, 1.0, 0.4657], ["N", 0.1667, 0.1667, 0.4657], ["N", 0.3333, 0.5, 0.4657], ["N", 0.5, 0.8333, 0.4657], ["N", 0.5, 0.3333, 0.4657], ["N", 0.6667, 0.6667, 0.4657], ["N", 0.8333, 1.0, 0.4657], ["N", 0.6667, 0.1667, 0.4657], ["N", 0.8333, 0.5, 0.4657], ["N", 0.0, 0.8333, 0.4657], ["N", 1.0, 0.3333, 0.4657], ["Ga", 0.1667, 0.6667, 0.4247], ["Ga", 0.3333, 1.0, 0.4247], ["Ga", 0.1667, 0.1667, 0.4247], ["Ga", 0.3333, 0.5, 0.4247], ["Ga", 0.5, 0.8333, 0.4247], ["Ga", 0.5, 0.3333, 0.4247], ["Ga", 0.6667, 0.6667, 0.4247], ["Ga", 0.8333, 1.0, 0.4247], ["Ga", 0.6667, 0.1667, 0.4247], ["Ga", 0.8333, 0.5, 0.4247], ["Ga", 0.0, 0.8333, 0.4247], ["Ga", 1.0, 0.3333, 0.4247], ["N", 0.0, 0.5, 0.4113], ["N", 0.1667, 0.8333, 0.4113], ["N", 0.0, 0.0, 0.4113], ["N", 0.1667, 0.3333, 0.4113], ["N", 0.3333, 0.6667, 0.4113], ["N", 0.3333, 0.1667, 0.4113], ["N", 0.5, 0.5, 0.4113], ["N", 0.6667, 0.8333, 0.4113], ["N", 0.5, 0.0, 0.4113], ["N", 0.6667, 0.3333, 0.4113], ["N", 0.8333, 0.6667, 0.4113], ["N", 0.8333, 0.1667, 0.4113], ["Ga", 0.0, 0.5, 0.3703], ["Ga", 0.1667, 0.8333, 0.3703], ["Ga", 0.0, 0.0, 0.3703], ["Ga", 0.1667, 0.3333, 0.3703], ["Ga", 0.3333, 0.6667, 0.3703], ["Ga", 0.3333, 0.1667, 0.3703], ["Ga", 0.5, 0.5, 0.3703], ["Ga", 0.6667, 0.8333, 0.3703], ["Ga", 0.5, 0.0, 0.3703], ["Ga", 0.6667, 0.3333, 0.3703], ["Ga", 0.8333, 0.6667, 0.3703], ["Ga", 0.8333, 0.1667, 0.3703], ["N", 0.1667, 0.6667, 0.3568], ["N", 0.3333, 1.0, 0.3568], ["N", 0.1667, 0.1667, 0.3568], ["N", 0.3333, 0.5, 0.3568], ["N", 0.5, 0.8333, 0.3568], ["N", 0.5, 0.3333, 0.3568], ["N", 0.6667, 0.6667, 0.3568], ["N", 0.8333, 1.0, 0.3568], ["N", 0.6667, 0.1667, 0.3568], ["N", 0.8333, 0.5, 0.3568], ["N", 0.0, 0.8333, 0.3568], ["N", 1.0, 0.3333, 0.3568], ["H", 0.3333, 1.0, 0.3355], ["H", 0.1667, 0.1667, 0.3355], ["H", 0.3333, 0.5, 0.3355], ["H", 0.5, 0.8333, 0.3355], ["H", 0.6667, 0.6667, 0.3355], ["H", 0.6667, 0.1667, 0.3355], ["H", 0.8333, 0.5, 0.3355], ["H", 0.0, 0.8333, 0.3355], ["H", 1.0, 0.3333, 0.3355], ["Ga", 0.0014, 0.5035, 0.9976], ["Ga", 0.169, 0.8344, 0.0035], ["Ga", 0.0013, 0.9973, 0.0019], ["Ga", 0.1762, 0.3332, 0.9978], ["Ga", 0.3371, 0.6714, 0.9995], ["Ga", 0.3323, 0.1615, 0.0007], ["Ga", 0.5074, 0.4986, 0.001], ["Ga", 0.667, 0.8337, 0.0001], ["Ga", 0.505, 0.0039, 0.9997], ["Ga", 0.6689, 0.3301, 0.0], ["Ga", 0.8371, 0.6702, 0.9997], ["Ga", 0.8365, 0.1667, 0.0007], ["N", 0.1677, 0.6639, 0.0134], ["N", 0.3389, 0.0009, 0.0143], ["N", 0.1677, 0.1663, 0.0139], ["N", 0.3394, 0.5033, 0.012], ["N", 0.5026, 0.8362, 0.0134], ["N", 0.5007, 0.3268, 0.0137], ["N", 0.67, 0.6697, 0.0137], ["N", 0.8347, 0.9996, 0.0136], ["N", 0.6722, 0.1684, 0.0144], ["N", 0.8342, 0.4984, 0.0128], ["N", 0.0019, 0.8333, 0.0152], ["N", 0.0075, 0.337, 0.0106], ["Ga", 0.1665, 0.6653, 0.0543], ["Ga", 0.335, 0.0009, 0.0548], ["Ga", 0.1668, 0.167, 0.0545], ["Ga", 0.3341, 0.5005, 0.0536], ["Ga", 0.5004, 0.834, 0.0542], ["Ga", 0.5003, 0.3319, 0.0545], ["Ga", 0.6676, 0.6676, 0.0543], ["Ga", 0.8331, 0.9997, 0.0545], ["Ga", 0.6671, 0.167, 0.0547], ["Ga", 0.8336, 0.4997, 0.0539], ["Ga", 0.9995, 0.833, 0.0552], ["Ga", 0.0017, 0.3346, 0.0532], ["N", 0.0, 0.5, 0.0678], ["N", 0.1667, 0.8333, 0.0678], ["N", 0.0, 0.0, 0.0678], ["N", 0.1667, 0.3333, 0.0678], ["N", 0.3333, 0.6667, 0.0678], ["N", 0.3333, 0.1667, 0.0678], ["N", 0.5, 0.5, 0.0678], ["N", 0.6667, 0.8333, 0.0678], ["N", 0.5, 0.0, 0.0678], ["N", 0.6667, 0.3333, 0.0678], ["N", 0.8333, 0.6667, 0.0678], ["N", 0.8333, 0.1667, 0.0678], ["Ga", 0.0, 0.5, 0.1088], ["Ga", 0.1667, 0.8333, 0.1088], ["Ga", 0.0, 0.0, 0.1088], ["Ga", 0.1667, 0.3333, 0.1088], ["Ga", 0.3333, 0.6667, 0.1088], ["Ga", 0.3333, 0.1667, 0.1088], ["Ga", 0.5, 0.5, 0.1088], ["Ga", 0.6667, 0.8333, 0.1088], ["Ga", 0.5, 0.0, 0.1088], ["Ga", 0.6667, 0.3333, 0.1088], ["Ga", 0.8333, 0.6667, 0.1088], ["Ga", 0.8333, 0.1667, 0.1088], ["N", 0.1667, 0.6667, 0.1223], ["N", 0.3333, 1.0, 0.1223], ["N", 0.1667, 0.1667, 0.1223], ["N", 0.3333, 0.5, 0.1223], ["N", 0.5, 0.8333, 0.1223], ["N", 0.5, 0.3333, 0.1223], ["N", 0.6667, 0.6667, 0.1223], ["N", 0.8333, 1.0, 0.1223], ["N", 0.6667, 0.1667, 0.1223], ["N", 0.8333, 0.5, 0.1223], ["N", 0.0, 0.8333, 0.1223], ["N", 1.0, 0.3333, 0.1223], ["Ga", 0.1667, 0.6667, 0.1633], ["Ga", 0.3333, 1.0, 0.1633], ["Ga", 0.1667, 0.1667, 0.1633], ["Ga", 0.3333, 0.5, 0.1633], ["Ga", 0.5, 0.8333, 0.1633], ["Ga", 0.5, 0.3333, 0.1633], ["Ga", 0.6667, 0.6667, 0.1633], ["Ga", 0.8333, 1.0, 0.1633], ["Ga", 0.6667, 0.1667, 0.1633], ["Ga", 0.8333, 0.5, 0.1633], ["Ga", 0.0, 0.8333, 0.1633], ["Ga", 1.0, 0.3333, 0.1633], ["N", 0.0, 0.5, 0.1767], ["N", 0.1667, 0.8333, 0.1767], ["N", 0.0, 0.0, 0.1767], ["N", 0.1667, 0.3333, 0.1767], ["N", 0.3333, 0.6667, 0.1767], ["N", 0.3333, 0.1667, 0.1767], ["N", 0.5, 0.5, 0.1767], ["N", 0.6667, 0.8333, 0.1767], ["N", 0.5, 0.0, 0.1767], ["N", 0.6667, 0.3333, 0.1767], ["N", 0.8333, 0.6667, 0.1767], ["N", 0.8333, 0.1667, 0.1767], ["Ga", 0.0, 0.5, 0.2177], ["Ga", 0.1667, 0.8333, 0.2177], ["Ga", 0.0, 0.0, 0.2177], ["Ga", 0.1667, 0.3333, 0.2177], ["Ga", 0.3333, 0.6667, 0.2177], ["Ga", 0.3333, 0.1667, 0.2177], ["Ga", 0.5, 0.5, 0.2177], ["Ga", 0.6667, 0.8333, 0.2177], ["Ga", 0.5, 0.0, 0.2177], ["Ga", 0.6667, 0.3333, 0.2177], ["Ga", 0.8333, 0.6667, 0.2177], ["Ga", 0.8333, 0.1667, 0.2177], ["N", 0.1667, 0.6667, 0.2311], ["N", 0.3333, 1.0, 0.2311], ["N", 0.1667, 0.1667, 0.2311], ["N", 0.3333, 0.5, 0.2311], ["N", 0.5, 0.8333, 0.2311], ["N", 0.5, 0.3333, 0.2311], ["N", 0.6667, 0.6667, 0.2311], ["N", 0.8333, 1.0, 0.2311], ["N", 0.6667, 0.1667, 0.2311], ["N", 0.8333, 0.5, 0.2311], ["N", 0.0, 0.8333, 0.2311], ["N", 1.0, 0.3333, 0.2311], ["H", 0.3333, 1.0, 0.2525], ["H", 0.1667, 0.1667, 0.2525], ["H", 0.3333, 0.5, 0.2525], ["H", 0.5, 0.8333, 0.2525], ["H", 0.6667, 0.6667, 0.2525], ["H", 0.6667, 0.1667, 0.2525], ["H", 0.8333, 0.5, 0.2525], ["H", 0.0, 0.8333, 0.2525], ["H", 1.0, 0.3333, 0.2525], ["N", 0.6449, 0.4129, 0.7272], ["O", 0.1492, 0.4215, 0.7066], ["O", 0.0722, 0.4878, 0.7795], ["O", 0.6947, 0.5079, 0.9188], ["Ga", 0.2563, 0.4091, 0.8454], ["Ga", 0.8208, 0.5114, 0.9466], ["Ga", 0.4998, 0.7667, 0.9386], ["O", 0.1054, 0.3887, 0.8282], ["Si", 0.7661, 0.3948, 0.7454], ["Ga", 0.5002, 0.327, 0.6504], ["Ga", 0.7535, 0.8584, 0.8449], ["O", 0.4877, 0.4847, 0.6254], ["Ga", 0.2831, 0.0022, 0.6495], ["Ga", 0.4051, 0.2696, 0.8104], ["Ga", 0.9991, 0.551, 0.6936], ["N", 0.5122, 0.8271, 0.9007], ["O", 0.6902, 0.7831, 0.8104], ["Ga", 0.6934, 0.0029, 0.8921], ["N", 0.6976, 0.7099, 0.8706], ["O", 0.4787, 0.6279, 0.668], ["Ga", 0.7633, 0.5894, 0.8779], ["O", 0.79, 0.6576, 0.625], ["O", 0.6671, 0.8355, 0.6263], ["Ga", 0.1777, 0.6778, 0.6382], ["Ga", 0.613, 0.979, 0.7074], ["Ga", 0.8424, 0.1309, 0.7618], ["Si", 0.7014, 0.6603, 0.7949], ["O", 0.7767, 0.5958, 0.8157], ["O", 0.5602, 0.4773, 0.9662], ["O", 0.4674, 0.7876, 0.7108], ["Si", 0.3968, 0.0563, 0.7016], ["O", 0.5708, 0.26, 0.8126], ["O", 0.965, 0.9669, 0.8275], ["Ga", 0.8134, 0.8658, 0.7397], ["O", 0.0035, 0.5368, 0.9579], ["O", 0.3222, 0.9073, 0.6841], ["Si", 0.6821, 0.1583, 0.9473], ["O", 0.3953, 0.3974, 0.8303], ["O", 0.9043, 0.4483, 0.7256], ["O", 0.1025, 0.9475, 0.8695], ["Ga", 0.9657, 0.8488, 0.6808], ["Ga", 0.3333, 0.7459, 0.883], ["O", 0.82, 0.4994, 0.7712], ["O", 0.4062, 0.9879, 0.7839], ["Ga", 0.9648, 0.9126, 0.7903], ["Ga", 0.5127, 0.6496, 0.7061], ["O", 0.2306, 0.8075, 0.8663], ["Ga", 0.1954, 0.4745, 0.9013], ["O", 0.1297, 0.0003, 0.6663], ["O", 0.3394, 0.7057, 0.961], ["O", 0.1321, 0.8382, 0.9161], ["O", 0.6322, 0.5039, 0.6686], ["O", 0.6815, 0.1397, 0.9144], ["Ga", 0.5291, 0.666, 0.8849], ["O", 0.2415, 0.0867, 0.8213], ["O", 0.909, 0.4518, 0.8204], ["O", 0.9906, 0.9153, 0.7196], ["O", 0.8015, 0.8396, 0.669], ["O", 0.6967, 0.0581, 0.6733], ["Ga", 0.1267, 0.1663, 0.6504], ["Ga", 0.9457, 0.6069, 0.797], ["Ga", 0.5183, 0.4279, 0.7509], ["O", 0.9841, 0.0341, 0.6256], ["Si", 0.2736, 0.243, 0.9418], ["O", 0.7282, 0.9787, 0.7345], ["O", 0.3453, 0.1733, 0.627], ["O", 0.2945, 0.6123, 0.6248], ["O", 0.7152, 0.3182, 0.9601], ["O", 0.2033, 0.6357, 0.9122], ["O", 0.9521, 0.2571, 0.7356], ["O", 0.0652, 0.7938, 0.8022], ["O", 0.1782, 0.3281, 0.627], ["O", 0.8271, 0.7512, 0.7708], ["Ga", 0.0743, 0.4636, 0.7416], ["O", 0.5378, 0.0427, 0.9622], ["N", 0.8544, 0.0021, 0.9069], ["Ga", 0.2626, 0.3431, 0.7077], ["O", 0.134, 0.9937, 0.7676], ["O", 0.8535, 0.6721, 0.9624], ["N", 0.3305, 0.5596, 0.873], ["O", 0.1325, 0.1895, 0.8612], ["O", 0.0606, 0.3108, 0.9089], ["Ga", 0.286, 0.7429, 0.7025], ["Si", 0.1401, 0.0399, 0.7345], ["Ga", 0.7506, 0.2286, 0.6526], ["O", 0.8871, 0.2203, 0.7956], ["Ga", 0.2359, 0.9459, 0.793], ["O", 0.6923, 0.7039, 0.718], ["O", 0.1594, 0.1211, 0.9208], ["O", 0.7017, 0.234, 0.7582], ["Ga", 0.7291, 0.5629, 0.7028], ["N", 0.9049, 0.6461, 0.6814], ["O", 0.4181, 0.4805, 0.7257], ["Ga", 0.3354, 0.4839, 0.6448], ["O", 0.5135, 0.6073, 0.9243], ["O", 0.5615, 0.5486, 0.7796], ["O", 0.1638, 0.1921, 0.7293], ["Si", 0.9936, 0.3761, 0.8056], ["O", 0.2959, 0.1344, 0.9622], ["O", 0.4229, 0.2571, 0.771], ["Ga", 0.8161, 0.9984, 0.6486], ["O", 0.4346, 0.16, 0.6744], ["Ga", 0.1648, 0.7025, 0.9439], ["Ga", 0.535, 0.1671, 0.7768], ["Si", 0.1145, 0.0509, 0.8446], ["O", 0.8081, 0.1449, 0.6262], ["O", 0.8128, 0.1395, 0.9617], ["O", 0.1753, 0.8463, 0.9655], ["Si", 0.5486, 0.4853, 0.9331], ["O", 0.41, 0.3413, 0.9228], ["O", 0.9537, 0.6688, 0.8794], ["O", 0.8977, 0.3584, 0.6754], ["O", 0.991, 0.5561, 0.6257], ["O", 0.1698, 0.6251, 0.6743], ["Ga", 0.8205, 0.5337, 0.6455], ["O", 0.9096, 0.0087, 0.7671], ["O", 0.6641, 0.8463, 0.9607], ["Si", 0.1003, 0.8092, 0.8818], ["O", 0.9769, 0.1395, 0.6737], ["N", 0.2473, 0.8585, 0.6247], ["O", 0.2777, 0.0424, 0.7226], ["Ga", 0.6522, 0.6797, 0.6474], ["O", 0.3004, 0.3234, 0.6704], ["O", 0.7139, 0.9921, 0.8547], ["O", 0.9845, 0.9764, 0.9631], ["O", 0.5248, 0.0708, 0.7192], ["O", 0.6909, 0.4139, 0.8655], ["O", 0.224, 0.3318, 0.9606], ["Ga", 0.9696, 0.2646, 0.6972], ["Ga", 0.8386, 0.9861, 0.9446], ["Ga", 0.0305, 0.1427, 0.8963], ["O", 0.1481, 0.6505, 0.7277], ["Ga", 0.1268, 0.9579, 0.9431], ["Ga", 0.7228, 0.4072, 0.8297], ["N", 0.6779, 0.3371, 0.6335]]}, "definitions": "The barrier for holes is the channel's valence edge less the insulator's, and that for electrons is the insulator's conduction edge less the channel's. By our own rule, the glass's valence edge passes over one filled level for every 20 anions, which in oxides usually puts it 0.2 to 0.7 eV under the highest, and with nitrogen can put it further. Its conduction edge passes over up to as many empty levels that are spread over fewer than ten atoms.", "run_times": ["r²SCAN and HSE06 on the channel's crystal (4 atoms): 11 s on 16 vCPUs (Intel Xeon).", "melt, quench and vibrations of the glass with PET-MAD, 6 runs (126 atoms): 2,310 to 6,948 s each on 4 vCPUs (AMD EPYC).", "r²SCAN relaxation of the glass in the DFT code, 6 runs (126 atoms): 260 to 411 s each on 16 vCPUs (Intel Xeon).", "levels of the glass in the DFT code, once with HSE06 and twice with dielectric-dependent PBE0, 6 runs (126 atoms): 639 to 1,216 s each on 16 vCPUs (Intel Xeon).", "melt and quench of the insulator on the channel with PET-MAD, 10 runs (303 atoms): 795 to 1,922 s each on 16 vCPUs (AMD EPYC, Intel Xeon).", "r²SCAN relaxation of the stack in the DFT code, 10 runs (393 atoms): 368 to 1,239 s each on 16 vCPUs (Intel Xeon)."]}